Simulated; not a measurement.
{"material": "amorphous Sb₄₀Se₃₈S₂₂", "nominal_atomic_percent": {"S": 22.0, "Sb": 40.0, "Se": 38.0}, "how_its_cells_were_made": "A learned potential (a NEP) cooled 6 melts of about 100 atoms (starting temperature 1200 K) at 0.7 K/ps, under 0.3 GPa, and another, PET-MAD, annealed them. VASP, in r²SCAN+rVV10 without spin, then relaxed each glass's atoms and volume at 0 K. The melts were cooled under a load, which was chosen to bring six trial glasses near their measured densities. So fast a quench leaves more disorder than a real glass has, and the composition may really crystallise or unmix.", "cell": "Number 6 of 6. One cell's values scatter about the glass's.", "atoms_in_the_cell": {"S": 22, "Sb": 40, "Se": 38}, "structure": {"method": "A learned potential's quench, last relaxed in r²SCAN+rVV10 by our DFT code.", "cubic_cell_side_angstrom": 14.354, "positions_angstrom": {"S": [[4.16, 11.79, 13.03], [1.43, 14.2, 13.99], [1.68, 7.81, 9.15], [8.91, 7.92, 7.55], [10.86, 11.26, 10.27], [11.44, 10.39, 13.92], [12.54, 13.77, 13.02], [9.01, 10.83, 1.89], [0.41, 13.66, 5.47], [2.29, 8.62, 3.66], [9.0, 4.81, 5.48], [11.69, 13.06, 7.5], [11.02, 6.61, 13.3], [11.98, 7.94, 5.5], [9.66, 1.33, 14.29], [2.84, 6.11, 1.38], [3.59, 12.5, 2.17], [0.04, 0.95, 9.8], [6.04, 7.59, 1.09], [0.35, 10.34, 6.88], [2.35, 9.69, 0.32], [2.48, 5.44, 6.25]], "Sb": [[11.79, 9.22, 11.38], [9.5, 2.44, 12.07], [2.1, 9.18, 12.26], [7.72, 6.72, 9.35], [11.91, 2.25, 0.36], [8.87, 10.82, 4.74], [5.07, 1.32, 8.64], [6.51, 11.19, 1.6], [0.61, 0.9, 2.59], [14.28, 12.23, 13.95], [1.13, 7.94, 1.58], [0.51, 2.49, 11.64], [3.88, 13.79, 0.08], [1.75, 4.32, 3.26], [12.57, 5.92, 0.75], [1.92, 13.3, 7.53], [7.25, 5.67, 2.06], [0.21, 6.1, 10.17], [10.03, 8.43, 0.37], [0.94, 11.32, 4.7], [11.99, 2.83, 8.91], [11.11, 6.53, 7.36], [12.03, 13.67, 5.18], [9.09, 13.62, 7.34], [12.2, 10.1, 6.74], [3.59, 6.52, 8.27], [5.66, 3.79, 11.76], [7.27, 6.58, 5.61], [12.68, 13.57, 10.56], [8.42, 3.2, 7.26], [2.51, 4.93, 13.52], [4.8, 3.05, 5.08], [10.1, 12.4, 0.21], [1.14, 7.42, 5.6], [6.23, 7.5, 13.03], [12.41, 3.86, 5.12], [5.15, 13.86, 3.69], [5.11, 12.59, 10.83], [5.13, 10.34, 7.72], [8.48, 10.85, 10.76]], "Se": [[6.94, 1.77, 5.03], [0.3, 11.17, 11.61], [8.1, 12.32, 12.91], [9.22, 8.48, 11.51], [6.32, 4.9, 7.89], [13.51, 4.6, 7.44], [2.98, 1.29, 7.07], [3.35, 11.96, 5.82], [6.15, 13.48, 7.99], [8.6, 11.09, 7.4], [9.16, 13.45, 4.66], [0.69, 3.12, 1.18], [3.87, 1.75, 3.0], [6.28, 10.83, 4.2], [8.66, 7.33, 3.43], [12.52, 8.06, 9.03], [11.02, 4.16, 1.91], [10.89, 2.01, 6.28], [3.97, 6.61, 12.06], [0.29, 2.43, 4.82], [9.86, 4.36, 9.34], [2.11, 4.12, 10.33], [5.35, 5.47, 3.88], [0.3, 7.3, 12.6], [7.1, 1.57, 11.68], [6.86, 13.78, 1.65], [10.37, 0.56, 10.34], [12.24, 11.17, 4.26], [3.37, 11.11, 9.51], [14.17, 5.97, 3.75], [5.84, 8.56, 9.71], [12.41, 0.39, 2.12], [7.6, 5.27, 12.71], [3.77, 0.44, 10.76], [11.86, 7.96, 2.15], [4.48, 3.29, 14.02], [12.67, 3.86, 11.44], [4.0, 8.35, 6.46]]}}, "density": {"method": "The volume that VASP's r²SCAN+rVV10 gave after the learned potential's quench.", "known_error": "It was about 4% under the measured density in 32 chalcogenide glasses and films.", "g_per_cm3": 4.82}, "thermal_conductivity": {"method": "Calculated by the harmonic theory of Allen and Feldman, in r²SCAN+rVV10 without spin, by our plane-wave PAW DFT code. That relaxed the cell's atoms again at its volume, to 0.003 eV/Å, and found its force constants by perturbation theory, at 300 eV and Γ. They were interpolated to 4×4×4 wavevectors, with the long-ranged forces of the Born charges. A mode's diffusivity sums its couplings to the others by the heat flux, and we gave that sum's delta function a Gaussian's standard deviation of 0.38 meV, which is four spacings of the lower half of the modes. The modes have Bose–Einstein statistics, and the structure is frozen at every temperature. Anharmonicity, the long free paths of sound waves, any electrons' heat and a film's interfaces are left out.", "known_error": "It usually reads low, and it failed its check on changes. For about 35 chalcogenide glasses and films at room temperature, it gave a median of about 0.75 of the measured value, and 0.6 to 1.15 for eight in ten. Most bulk selenides read about 0.7, as did Ge₂Sb₂Te₅, the best-measured film, while one laboratory's films and two Te-rich glasses mostly read high. It followed the changes among bulk Ge–Ga–Se glasses, but among like tellurides it did worse than assuming none. Other temperatures are unchecked, and many such glasses soften or crystallise below 600 K.", "at_300_k_w_per_m_k": 0.19, "along_x_y_and_z_at_300_k_w_per_m_k": [0.196, 0.188, 0.188], "by_temperature_w_per_m_k": {"100 K": 0.166, "150 K": 0.18, "200 K": 0.186, "250 K": 0.189, "300 K": 0.19, "400 K": 0.192, "500 K": 0.193, "600 K": 0.194}}, "dielectric_response": {"method": "Perturbation theory in r²SCAN+rVV10 by our DFT code, on one shifted k-point, with the ions' part from the harmonic modes at Γ. One soft mode can dominate that part in a cell.", "known_error": "These weren't checked against measurements, and defect levels in a quenched cell's gap can inflate them. In 99 chalcogenide cells the electronic constant was a median 6% above that of a method in VASP, and the static one 9%. In this cell, the program warned that the k-points may be too few for this response.", "electronic_dielectric_constant": 10.1, "static_dielectric_constant": 30.4, "mean_born_charges_e": {"S": -2.42, "Sb": 3.49, "Se": -2.28}}, "run_times": ["r²SCAN+rVV10 relaxation, perturbation theory with a field and Allen–Feldman sums in our DFT code (100 atoms): 816 s on 16 vCPUs (AMD EPYC)."]}